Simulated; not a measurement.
{"formula": "SrAgBi", "space_group": "P6_3/mmc", "property": "phonon spectrum", "method": {"name": "harmonic phonons by finite displacements in r²SCAN+rVV10", "program": "Our DFT code for the forces and phonopy 4.13 for the interpolation, with our own scripts for the force constants and sums", "known_error": "In our tests of r²SCAN, 11 of 136 crystals with a measured structure had an imaginary mode, and in 7 crystals whose lowest mode was at 20i to 73i cm⁻¹, VASP's lay within 9 cm⁻¹ of it."}, "notes": ["The force constants are from frozen waves at 8 distinct wavevectors, on a superlattice that is at least 16 Å across. The softest waves were calculated again with more k-points.", "The electrons are smeared by 0.15 eV, which weakens any anomaly that comes from the Fermi surface.", "The zone's boundary is listed only where a wave doubles the cell.", "In a metal an imaginary mode can depend on the functional: in our test on a compound without moments, one of about 70i cm⁻¹ in r²SCAN was a real 75 in PBEsol.", "The k-points can move a metal's low modes far: in our tests a denser mesh raised one by half in one metal, and made a large imaginary one real in another.", "The dispersion's lines are in the reciprocal axes of the conventional cell, and run from Γ up to the wave that doubles the primitive cell. A point with * is interpolated, which is least sure for the lowest branches, and can make a real mode imaginary.", "A negative frequency is an imaginary one.", "The vibrations are calculated without spin–orbit coupling, which can shift them with such heavy atoms."], "caution": "Some of these results are doubtful; see the notes after them.", "structure": {"cell": {"a": 4.879, "c": 8.596}, "sites": [["Sr", "2a", 0, 0, 0], ["Ag", "2c", "1/3", "2/3", 0.25], ["Bi", "2d", "1/3", "2/3", 0.75]], "relaxed_in": "r²SCAN+rVV10", "starting_structure": "a measured one from the Crystallography Open Database"}, "values": {"has_imaginary_modes": true, "most_imaginary_frequency_cm-1": -19, "most_imaginary_at": "Γ", "highest_frequency_cm-1": 151, "optical_frequencies_at_gamma_cm-1": [-19, 40, 48, 48, 57, 83, 83, 95, 95, 100, 137, 137, 139, 139, 142], "frequencies_at_zone_boundary_cm-1": {"M": [22, 37, 44, 46, 48, 53, 82, 85, 85, 90, 97, 100, 100, 117, 126, 137, 142, 146], "A": [31, 31, 32, 32, 32, 32, 43, 43, 90, 90, 90, 90, 128, 128, 138, 138, 138, 138], "L": [39, 39, 43, 43, 45, 45, 84, 84, 87, 87, 98, 98, 110, 110, 130, 130, 144, 144]}, "dispersion_cm-1": {"(ζ, 0, 0)": {"ζ = 0": [-19, 0, 0, 0, 40, 48, 48, 57, 83, 83, 95, 95, 100, 137, 137, 139, 139, 142], "ζ = 1/8*": [-12, 17, 20, 35, 41, 50, 53, 55, 84, 87, 93, 97, 99, 135, 138, 138, 140, 141], "ζ = 1/4*": [19, 33, 35, 38, 50, 51, 66, 67, 84, 90, 94, 96, 100, 122, 137, 141, 142, 144], "ζ = 3/8*": [24, 36, 42, 45, 48, 51, 79, 85, 85, 88, 92, 98, 103, 113, 133, 139, 142, 146], "ζ = 1/2": [22, 37, 44, 46, 48, 53, 82, 85, 85, 90, 97, 100, 100, 117, 126, 137, 142, 146]}, "(ζ, ζ, 0)": {"ζ = 0": [-19, 0, 0, 0, 40, 48, 48, 57, 83, 83, 95, 95, 100, 137, 137, 139, 139, 142], "ζ = 1/6": [23, 35, 37, 40, 50, 51, 70, 74, 86, 89, 95, 95, 101, 119, 135, 137, 143, 147], "ζ = 1/4*": [29, 30, 48, 49, 51, 51, 80, 90, 90, 91, 92, 97, 106, 111, 126, 129, 148, 148], "ζ = 1/3": [29, 29, 49, 52, 52, 53, 87, 87, 89, 95, 95, 104, 108, 108, 121, 121, 148, 150], "ζ = 1/2": [22, 37, 44, 46, 48, 53, 82, 85, 85, 90, 97, 100, 100, 117, 126, 137, 142, 146]}, "(0, 0, ζ)": {"ζ = 0": [-19, 0, 0, 0, 40, 48, 48, 57, 83, 83, 95, 95, 100, 137, 137, 139, 139, 142], "ζ = 1/8*": [-15, 9, 9, 13, 40, 47, 47, 56, 84, 84, 94, 94, 103, 137, 137, 139, 139, 141], "ζ = 1/4*": [12, 17, 17, 25, 38, 43, 43, 54, 85, 85, 93, 93, 110, 138, 138, 139, 139, 139], "ζ = 3/8*": [24, 25, 25, 35, 35, 38, 38, 49, 88, 88, 92, 92, 120, 135, 138, 138, 139, 139], "ζ = 1/2": [31, 31, 32, 32, 32, 32, 43, 43, 90, 90, 90, 90, 128, 128, 138, 138, 138, 138]}}, "density_of_states": {"bin_width_cm-1": 10, "percent_of_modes": [0, 1, 4, 10, 15, 4, 1, 3, 14, 14, 6, 4, 4, 9, 11, 0], "percent_imaginary": 0.1}, "mean_frequency_cm-1": null, "zero_point_energy_meV_per_atom": null, "vibrational_entropy_J_per_K_mol_atoms": null, "isochoric_heat_capacity_J_per_K_mol_atoms": null}, "ground_state": {"method": "r²SCAN+rVV10", "program": "our DFT code", "energy_above_hull_meV_per_atom": 0, "magnetic_order": "none"}, "notes_on_the_results": {"notes": ["There are imaginary modes at 1 of the 8 wavevectors that were calculated. The lowest calculated mode is 19i cm⁻¹ at Γ. It has 64% of its kinetic energy on Ag and 36% on Bi, and moves the atoms mostly along c. Ag moves furthest. So the crystal, as calculated, would probably distort at 0 K, unless zero-point motion prevents it. Heat can make such a structure stable, which harmonic phonons can't show.", "The sums over the modes don't count as values, since they need every mode to be real. With every imaginary mode, which is 0.1% of all, taken as a real one of the same size, the sums over the zone give a mean frequency of 85 cm⁻¹, a zero-point energy of 15.9 meV per atom, and at 298 K an entropy of 50.4 and a heat capacity of 24.5 J/(K·mol of atoms).", "It's calculated as a metal, without LO–TO splitting, so if the real crystal has a gap, the top of each band of modes may be too low.", "The remaining notes are on the crystal's structure and ground state.", "The ground state's bands, in r²SCAN+rVV10, touch or overlap only slightly, and that functional can close a real gap."]}, "run_times": {"this_property": ["Our DFT code, r²SCAN+rVV10 single point, 2 runs (6 atoms): 22 s (648 k-points) and 24 s (1,536 k-points) on 4 vCPUs (AMD EPYC).", "Our DFT code, r²SCAN+rVV10 single point, 36 runs: from 23 s (6 atoms, 648 k-points) to 5.6 min (36 atoms, 108 k-points) on 16 vCPUs (AMD EPYC), summing to 66 min.", "phonopy, phonon spectrum and thermal properties from given force constants (6 atoms): 1 s on 4 vCPUs (AMD EPYC).", "phonopy, phonon density of states from given force constants (6 atoms): 2 s on 4 vCPUs (AMD EPYC).", "phonopy, phonon dispersion from given force constants (6 atoms): 1 s on 4 vCPUs (AMD EPYC).", "Together these used 18 vCPU-hours."]}}